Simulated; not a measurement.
{"formula": "Dy3Rh3Ga8", "space_group": "Immm", "property": "Bader charges", "method": {"name": "r²SCAN, with Bader's analysis of the density", "program": "our DFT code", "known_error": "In our tests on ten compounds of lanthanides with 4f in the core, our DFT code's charge on the lanthanide was 0.03 to 0.08 e higher than VASP's, and no other element's differed by more."}, "notes": ["Sites are numbered by element in the order of the structure's list, and are given only where an element's atoms differ by 0.05 e or more.", "A Bader charge is not an oxidation state: in a salt it's usually smaller, and in an alloy it also counts how the atoms share the space.", "Our own script averages the atoms' charges, and gives any maximum of the density on a bond between two like atoms of a non-metal or metalloid to those atoms.", "Electrons between the atoms, as in an electride, count as an atom's unless the density has a maximum there.", "The remaining notes are on the crystal's structure and ground state.", "Dy is calculated as trivalent, with its 4f electrons held in the core, so their moment and levels are left out. Its PAW file is pslibrary's, regenerated with an added f projector that was set by agreement with VASP."], "values": {"mean_charges_e": {"Dy": 1.58, "Rh": -0.96, "Ga": -0.23}, "charges_of_unlike_sites_e": {"Rh1": -0.85, "Rh2": -1.01, "Ga1": -0.08, "Ga2": -0.39}, "mean_basin_volumes_Å3": {"Dy": 16.6, "Rh": 19.3, "Ga": 17.5}}, "structure": {"cell": {"a": 4.164, "b": 9.712, "c": 12.258}, "sites": [["Dy", "2a", 0, 0, 0], ["Dy", "4i", 0, 0, 0.3297], ["Rh", "2d", 0.5, 0, 0.5], ["Rh", "4h", 0, 0.2221, 0.5], ["Ga", "8l", 0, 0.2825, 0.1226], ["Ga", "8l", 0, 0.3696, 0.3299]], "relaxed_in": "r²SCAN", "starting_structure": "a calculated one from the Materials Project"}, "ground_state": {"method": "r²SCAN", "program": "our DFT code", "energy_above_hull_meV_per_atom": 37, "magnetic_order_without_4f_moments": "none"}, "run_times": {"this_property": ["Our DFT code, r²SCAN single point with Bader charges (14 atoms, 375 k-points): 24 s on 16 vCPUs (AMD EPYC)."]}}